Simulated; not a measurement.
{"step": "AlF* + H* → Al* + HF*", "face": "Rh(211)", "about": "Part of a network of reactions for the thermal atomic layer deposition of Rh on itself. The slab was cut from the crystal at rev-vdW-DF2's lattice (a = 3.811 Å), and is 8.4 Å thick, with its lowest 50% of atoms held. It has (111) terraces three atoms wide, between (100) steps. In rev-vdW-DF2's tests of this slab with Cl, CO and an adatom, a finer k-mesh than the energies' moved an energy of adsorption by up to 0.02 eV (1.3%), a wider cell (where the site was the same) by 0.006 eV (0.4%), and more held layers by 0.03 eV (1.7%), where the percentages are of those energies' mean size. The clean slab has no moment in rev-vdW-DF2, but r²SCAN+rVV10 has a magnetic state that is 2 meV an atom lower, which isn't used.", "method": "Plane-wave PAW DFT in our DFT code. rev-vdW-DF2 made the structures and vibrations, from starts that learned potentials proposed, and r²SCAN+rVV10, optB88-vdW and RPBE are single points on those structures. optB88-vdW is close kin to rev-vdW-DF2, so their agreement shows little, and RPBE has no dispersion, so it binds large fragments too weakly. A star marks what is adsorbed. Each fragment is alone in its cell on a clean face, where a film that grows is crowded and rough. Energies are electronic, with no zero-point energy unless they say so. The slab is Rh72, with its lowest 36 atoms held, in a cell of 1.07 nm² by 25 Å, with a dipole correction. Its k-mesh is 2×2 shifted for structures and 3×3 for energies, which are extrapolated from a Gaussian smearing of 0.2 eV. Each energy had a search for lower electronic states. rev-vdW-DF2's also tested for a magnet, and the other methods have spin only where it found one. Wavenumbers are with the slab held still, so by the reduced mass the stretch of a bond to one of its atoms is too low, by up to about half where that atom is much the lighter. Reactants and products are each at their lowest found, and apart, from runs that aren't among those timed here. Atoms count as bonded within 1.22 times the sum of their covalent radii plus 0.1 Å, and hollows of different stacking aren't told apart.", "search": "The learned potential PET-MAD began 18 scans and 40 guesses with the bonds half made, and refined the lowest, which it also tried at 24 other places. Another learned potential climbed from 32 copies of the lowest tops. DFT tried 4 of the lowest paths, and a lower one may exist. Moves between sites and conformers are taken to be faster than the step. One calculator jumped between all these structures, which is the likely cause of any warning on its trajectory's energy.", "known_errors": ["Against 15 barriers of small molecules on Ru, Rh, Ir and NiAl, derived from measurements (three are those of functionals that match molecular beams, one of them RPBE), the mean absolute error was 0.41 eV (46% of the mean size) in rev-vdW-DF2, 0.50 (55%) in r²SCAN+rVV10, 0.35 (39%) in optB88-vdW and 0.16 (18%) in RPBE. On average rev-vdW-DF2 put the 7 from the gas 0.56 eV (77%) too low, the 5 splittings on the surface 0.29 eV (31%) too low and the 3 recombinations 0.28 eV (22%) too high. In rev-vdW-DF2, 29 differences between them of over 0.2 eV (0.87 on average) were 58% off, and 86% had the right sign. So rev-vdW-DF2 missed our pass mark (0.2 eV and 25%, with differences under 50% off and 85% right in sign). RPBE met it. Trends between faces are barely tested. No measured case had a halogen, a precursor or a large ligand, or was on Mo or a silicide.", "In all 26 whole reactions that were checked against tabulated enthalpies (of metal halides, carbonyls and RuO₄), all four methods put the way from the gaseous precursor to the film too far uphill, by a mean 1.6 to 1.9 eV a molecule (47% to 57% of the mean size). Their spread doesn't show this error, and how it's shared among the steps is unknown.", "A random 162 steps were searched again on PET-MAD alone, about three times as hard and from another seed. In rev-vdW-DF2 its top was over 0.1 eV lower (about 14% of a typical barrier) in 24, and that much higher in 11. Only 10 of the lower ones were converged saddles that lead to the products, and those were at most 0.5 eV lower.", "As a test of the program alone, VASP made r²SCAN+rVV10 single points on the same structures for 1099 steps of smaller fragments without spin. Its barriers differed from our DFT code's by a mean 0.004 eV (0.6% of their mean size), and by at most 0.03."], "outcome": "The top is a saddle that was converged on DFT's forces, with a negative curvature along its mode. DFT relaxations from its two sides gave the structures before and after it. Those could stop at 0.05 eV/Å, so either may be a shelf and no true minimum.", "top_above_the_reactants_eV": {"rev-vdW-DF2": 1.88, "r²SCAN+rVV10": 2.08, "optB88-vdW": 1.92, "RPBE": 1.86, "range": "0.22 eV, 11% of their mean size (0.20 eV without RPBE)"}, "reaction_energy_eV": {"rev-vdW-DF2": 1.87, "r²SCAN+rVV10": 2.04, "optB88-vdW": 1.91, "RPBE": 1.88, "range": "0.17 eV, 9% of their mean size (0.17 eV without RPBE)", "signs": "agree"}, "rates": {"about": "By transition-state theory, at kT/h over the highest in free energy of the top and the two sides, with no tunnelling, diffusion or count of equivalent paths. Where two fragments meet, a constant is per site, and is to be multiplied by both coverages. The adsorbate's atoms vibrate harmonically on a rigid slab, with imaginary modes and those under 50 cm⁻¹ raised to that, which understates the entropy of what is loosely bound.", "°C": [200, 300, 400], "forward": {"rev-vdW-DF2_zero_point_change_to_the_top_eV": 0.04, "rev-vdW-DF2_prefactor_over_the_top_at_300_°C_per_s": "1.5e+13", "log10_rate_constant_per_s": {"rev-vdW-DF2": [-7.4, -3.7, -1.2], "r²SCAN+rVV10": [-9.5, -5.5, -2.7], "optB88-vdW": [-7.8, -4.1, -1.5], "RPBE": [-7.2, -3.6, -1.0], "range": [2.3, 1.9, 1.7], "range_without_RPBE": [2.1, 1.8, 1.5]}}, "backward": {"rev-vdW-DF2_zero_point_change_to_the_top_eV": -0.01, "rev-vdW-DF2_prefactor_over_the_top_at_300_°C_per_s": "3.0e+12", "log10_rate_constant_per_s": {"rev-vdW-DF2": [12.5, 12.5, 12.5], "r²SCAN+rVV10": [12.1, 12.2, 12.3], "optB88-vdW": [12.5, 12.5, 12.5], "RPBE": [12.7, 12.7, 12.7], "range": [0.6, 0.5, 0.4], "range_without_RPBE": [0.4, 0.3, 0.2]}}}, "in_rev-vdW-DF2": {"apart": {"AlF*": "Al to 5 Rh", "H*": "H to 2 Rh", "Al*": "Al to 5 Rh", "HF*": "no bond to the slab"}, "along_the_path": {"before": {"eV_against_the_top_on_the_structures_mesh": -1.82, "parting_Al1–F2_Å": 1.67, "forming_F2–H3_Å": 3.48, "bonded": "Al to 5 Rh; H to 3 Rh"}, "top": {"eV_against_the_top_on_the_structures_mesh": 0.0, "parting_Al1–F2_Å": 3.36, "forming_F2–H3_Å": 0.96, "bonded": "Al to 5 Rh"}, "after": {"eV_against_the_top_on_the_structures_mesh": -0.02, "parting_Al1–F2_Å": 4.14, "forming_F2–H3_Å": 0.96, "bonded": "Al to 5 Rh"}}, "at_the_top": {"bonds_to_the_slab_Å": {"Al1–Rh(s)": [2.48, 2.48, 2.57, 2.57, 2.62]}, "own_bonds_Å": {"F2–H3": 0.96}, "bader_charge_e": 1.29, "bader_charges_e": {"Al1": 1.4, "F2": -0.74, "H3": 0.64}, "work_function_eV": {"clean": 5.15, "with_it": 5.35}, "d_band_centre_of_the_bonded_atoms_when_clean_eV": -1.76, "largest_move_of_a_slab_atom_Å": 0.1, "wavenumbers_cm-1": "20i 48 96 193 212 277 284 350 3401", "structure_Å": "Al1 0.00 0.00 0.63; F2 -2.19 2.14 2.01; H3 -2.24 2.41 1.10; Rh(s) -0.99 0.98 -1.42; Rh(s) 1.17 -0.78 -1.41; Rh(s) 1.46 1.78 -0.62; Rh(s) -2.38 -0.78 0.03; Rh(s) -0.27 -2.49 0.03"}}, "run_times": ["a search for a fragment's poses with the learned potential PET-MAD (74 atoms): 135 s on 16 vCPUs (Intel Xeon).", "a search for a step's saddles with the learned potential PET-MAD (75 atoms): 1,229 s on 16 vCPUs (AMD EPYC).", "rev-vdW-DF2 search for a saddle and its ends in our DFT code, with the learned potential PET-MAD choosing the steps, 2 runs (75 atoms): 573 to 1,163 s each on 16 vCPUs (AMD EPYC, Intel Xeon).", "rev-vdW-DF2 relaxation of a slab in our DFT code (72 atoms): 34 s on 16 vCPUs (AMD EPYC).", "rev-vdW-DF2 single point on a slab in our DFT code, with a search for lower electronic states, 3 runs (72 to 75 atoms): 25 to 970 s each on 16 vCPUs (AMD EPYC, Intel Xeon).", "r²SCAN+rVV10 single point on a slab in our DFT code, with a search for lower electronic states, 2 runs (72 to 75 atoms): 122 to 544 s each on 16 vCPUs (AMD EPYC, Intel Xeon).", "optB88-vdW single point on a slab in our DFT code, with a search for lower electronic states, 2 runs (72 to 75 atoms): 38 to 44 s each on 16 vCPUs (AMD EPYC).", "RPBE single point on a slab in our DFT code, with a search for lower electronic states, 2 runs (72 to 75 atoms): 29 to 88 s each on 16 vCPUs (AMD EPYC, Intel Xeon).", "searches for saddles and their ends with a learned potential, and not DFT (75 atoms): 31 s on one shared H100.", "rev-vdW-DF2 force constants of an adsorbate by finite differences in our DFT code (75 atoms): 353 s on 16 vCPUs (AMD EPYC)."]}